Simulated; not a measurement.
{"formula": "LiGa4VO8", "space_group": "C2/m", "property": "electric field gradients and quadrupole couplings", "method": {"name": "r²SCAN+U (U = 1 eV on V)", "program": "dft", "known_error": "In our tests on 74 crystals, none a known magnet or with a U, 83 quadrupole couplings lay typically 10% from the measured ones, but small ones can be far off, and in four salts with nearly degenerate d orbitals Fe's Mössbauer splittings were mostly 1.6 to 3 times too large."}, "notes": ["The gradients are for atoms at rest. Vzz is the tensor's principal value of largest size. A coupling is the size of eQVzz/h, for the isotope's tabulated quadrupole moment Q (Stone, IAEA, INDC(NDS)-0833, 2021). A site's number counts its element's sites in the structure's order.", "The gradients are those of the magnetic state, whose order, uneven filling of the orbitals or slight distortion can give a site a gradient or an asymmetry that the structure's symmetry forbids. Where it makes a site's atoms differ, the largest is given. An NQR line leaves out the hyperfine field of that order, which would split it.", "The remaining notes are on the crystal's structure and ground state.", "In our tests on oxides, the gap in r²SCAN with a U missed measured ones by 0.5 eV on average, and was about as often too wide as too narrow.", "r²SCAN+U can choose the wrong magnetic order, or give one to a crystal that really has none."], "caution": "Some of these results are doubtful; see the notes after them.", "structure": {"cell": {"a": 9.982, "b": 5.86, "c": 5.745, "beta": 123.98}, "sites": [["Li", "2a", 0, 0, 0], ["Ga", "4e", 0.25, 0.25, 0], ["Ga", "4i", 0.3824, 0, 0.6212], ["V", "2c", 0, 0, 0.5], ["O", "4i", 0.2489, 0, 0.2297], ["O", "4i", 0.2496, 0, 0.7599], ["O", "8j", 0.0118, 0.2404, 0.7537]], "relaxed_in": "r²SCAN+U (U = 1 eV on V)", "starting_structure": "a calculated one, made by putting other elements into a structure from the Materials Project or the Crystallography Open Database and relaxing it with the learned potential PET-OMat"}, "values": {"sites": {"Li": {"Vzz_1e21_V_per_m2": 0.119, "asymmetry": 0.1, "isotope": "7Li", "quadrupole_coupling_size_MHz": 0.116, "highest_NQR_line_MHz": 0.058}, "Ga1": {"Vzz_1e21_V_per_m2": 3.16, "asymmetry": 0.6, "Vzz_axis": "towards a neighbouring O", "isotope": "69Ga", "quadrupole_coupling_size_MHz": 13.1, "highest_NQR_line_MHz": 6.91}, "Ga2": {"Vzz_1e21_V_per_m2": 1.64, "asymmetry": 0.32, "Vzz_axis": "towards a neighbouring O", "isotope": "69Ga", "quadrupole_coupling_size_MHz": 6.78, "highest_NQR_line_MHz": 3.45}, "V": {"Vzz_1e21_V_per_m2": -6.33, "asymmetry": 0.7, "isotope": "51V", "quadrupole_coupling_size_MHz": 7.96, "highest_NQR_line_MHz": 1.62}, "O1": {"Vzz_1e21_V_per_m2": -7.82, "asymmetry": 0.87, "isotope": "17O", "quadrupole_coupling_size_MHz": 4.84, "highest_NQR_line_MHz": 1.31}, "O2": {"Vzz_1e21_V_per_m2": 5.55, "asymmetry": 0.42, "isotope": "17O", "quadrupole_coupling_size_MHz": 3.43, "highest_NQR_line_MHz": 0.997}, "O3": {"Vzz_1e21_V_per_m2": 7.04, "asymmetry": 0.7, "isotope": "17O", "quadrupole_coupling_size_MHz": 4.36, "highest_NQR_line_MHz": 1.21}}}, "ground_state": {"method": "r²SCAN+U", "program": "dft", "energy_above_hull_meV_per_atom": 16, "magnetic_order": "antiferromagnetic"}, "notes_on_the_results": {"notes": ["By Löwdin's projections, Ga1's p orbital along the axis of Vzz holds 0.42 electrons, and the two across it 0.44 each on average; Ga2's p orbital along the axis of Vzz holds 0.42 electrons, and the two across it 0.41 each on average. These counts move charge from anions to cations, so they compare only between sites with like neighbours, and to about 0.03 electron. In our tests an imbalance of under 0.2 electron followed the gradient poorly.", "Where the asymmetry is near 1, Vzz's sign and axis say little.", "The remaining notes are on the crystal's structure and ground state.", "The electrons with a U may settle in several states, and this is the lowest that a search found in this cell."]}, "run_times": {"this_property": ["r²SCAN+U single point with electric field gradients (28 atoms, 150 k-points, spin-polarised): 58 s on 16 vCPUs (Intel Xeon).", "r²SCAN+U single point (28 atoms, 150 k-points, spin-polarised): 77 s on 16 vCPUs (Intel Xeon).", "Together these used 36 vCPU-minutes."]}}